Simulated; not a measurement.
{"formula": "BaSr2Y6O12", "space_group": "P-6", "property": "band gap under pressure", "method": {"name": "r²SCAN, from cells of slightly less and more volume with the shape and atoms relaxed, at 0 K", "program": "dft", "known_error": "In our tests of r²SCAN on nine mostly stiff crystals without moments, the gap's dE/d ln V was on average 1.0 eV from the measured one and its dE/dP 7 meV per GPa, though a soft crystal's error per GPa can be many times that."}, "notes": ["The remaining notes are on the crystal's structure and ground state.", "The gap in r²SCAN is typically 20 to 30% too narrow, by our tests."], "caution": "Some of these results are doubtful; see the notes after them.", "values": {"gap_slope_with_pressure_meV_per_GPa": null, "gap_slope_with_log_volume_eV": null, "least_direct_gap_slope_with_log_volume_eV": -6.21, "hydrostatic_bulk_modulus_GPa": 120}, "structure": {"cell": {"a": 10.29, "c": 3.437}, "sites": [["Ba", "1a", 0, 0, 0], ["Sr", "1c", "1/3", "2/3", 0], ["Sr", "1f", "2/3", "1/3", 0.5], ["Y", "3j", 0.3481, 0.0016, 0], ["Y", "3k", 0.0022, 0.6552, 0.5], ["O", "3j", 0.1153, 0.806, 0], ["O", "3j", 0.5219, 0.3932, 0], ["O", "3k", 0.1232, 0.5197, 0.5], ["O", "3k", 0.2798, 0.1011, 0.5]], "relaxed_in": "r²SCAN", "starting_structure": "a calculated one from the Materials Project"}, "ground_state": {"method": "r²SCAN", "program": "dft", "energy_above_hull_meV_per_atom": 16, "band_gap_eV": 3.47, "magnetic_order": "none"}, "notes_on_the_results": {"notes": ["With 2% less and more volume (steps of 0.02 in ln V), and the shape and atoms relaxed, the pressure changes by +2.48 and −2.32 GPa, which is a bulk modulus of 120 GPa. Each 1% of volume changes a by 0.39% and c by 0.21%.", "The r²SCAN gap changes by +111 meV when squeezed and by −127 meV when stretched. Those make no single slope, as the top of the valence bands moves to another k-point when stretched. The squeezed side alone gives a dE/d ln V of −5.56 eV and the stretched side −6.33, and neither counts as a result.", "The least direct gap changes by +120 meV when squeezed and by −129 meV when stretched, so its dE/d ln V is −6.21 eV and its dE/dP is 51.7 meV per GPa."]}, "run_times": {"this_property": ["r²SCAN relaxation in a fixed cell, 5 runs (21 atoms, 176 k-points): from 18 s to 30 s (both of those: 3 steps) on 16 vCPUs, summing to 1.9 min.", "r²SCAN single point with band energies, 3 runs (21 atoms, 63 k-points, bands at 37 k-points): 12 to 15 s each on 16 vCPUs (AMD EPYC), summing to 39 s.", "Together these used 40 vCPU-minutes."]}}